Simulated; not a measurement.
{"property": "capture of carriers at a defect's level", "host": "wurtzite GaN", "formula": "GaN", "space_group": "P6_3mc", "defect": "B on a site of Ga next to In on a site of Ga", "symbol": "B_Ga–In_Ga", "level": "(+1/0)", "series": ["Capture at the levels of B_Ga–In_Ga in wurtzite GaN", "Capture at the (+1/0) level of B_Ga in wurtzite GaN, alone and with a neighbouring defect", "Capture at the (+1/0) level of In_Ga in wurtzite GaN, alone and with a neighbouring defect"], "method": "Every value is calculated by DFT, and not measured, in our plane-wave PAW DFT code. Each is under its method's name: the screened hybrid HSE06; DD-r²SCAN, which is r²SCAN with a share of 1/ε∞ = 0.184 of unscreened exact exchange; the middle-range hybrid HISS; or plain r²SCAN, whose gap is too narrow. The cell has 156 sites, on r²SCAN's lattice, with one mean-value k-point and smooth cutoffs centred on 480 eV (HSE06 and HISS) and 510 eV (DD-r²SCAN and r²SCAN). Each charge's start came from a search of many sites, shapes and spins in r²SCAN and HSE06, on an earlier build. HSE06 relaxed those starts. To find two states that a downhill path joins, one charge's structure is then given the other charge and relaxed. Each method relaxed both states at those spins, and followed each along the line through the minima, with closed shells kept unpolarised. Lower electronic states were searched for at both minima's structures, and not at the other points. The points take a looser SCF tolerance than the default, which moved a test's energy by under 0.2 meV. Where the carrier leaves its orbital on the defect, the difference of the two curves is extended as a straight line. Levels have Kumagai and Oba's correction (Phys. Rev. B 89, 195205), and count from that method's own band edges. The ions beyond the cell are added, as a second vibration that a point charge displaces, to the relaxation energies, Huang–Rhys factors, light, barriers and cross-sections. Cross-sections follow Alkauskas, Yan and Van de Walle (Phys. Rev. B 90, 075202), on each method's anharmonic curves. All take HSE06's electron–phonon coupling with the bands within 26 meV of the edge, uncorrected for the cell's charge, and a point charge's Sommerfeld factor at HSE06's harmonic mean mass. That analysis is by our own code. There is no spin–orbit coupling, dispersion term, vibrational entropy or narrowing of the gap by vibrations.", "lab_check": {"result": "This kind missed most of the marks that were set before it was compared with measurements. Only its levels passed. The figures are HSE06's, mostly for Si, Ge and GaN, and no gate oxide or silicon nitride was checked.", "levels": "Passed in HSE06 and DD-r²SCAN, and missed in the other two. 55 of 57 were found, and missed by 0.13 eV on average (10% of the gap), and by up to 0.67. DD-r²SCAN's missed by 0.13, HISS's by 0.18 and r²SCAN's by 0.28. Differences within a host missed by 0.14 eV, which is 90% of their mean size, though those over 0.2 eV had the right sign in 93% of pairs. The only three in oxides (Ga₂O₃ and ZnO) were all about 0.4 eV too shallow (34 to 71% of their depth). HSE06's gaps of GaN and AlN are 8% too narrow, and the other hybrids' 5 to 16% too wide. Oxides' gaps may be further off.", "relaxation_energies": "Missed. 20 were too large by 0.17 eV on average (53% of the measured mean), as an offset and not a factor, and the other hybrids' were larger still. In GaN about 0.07 eV of that comes from how the measured ones are defined. Changes within a host were good to 28%, and those over 0.1 eV had the right sign in 96% of pairs. Ten phonon energies were 37% too low, largely as they leave out the ions beyond the cell.", "light": "Missed. All 16 energies were too low, by 0.45 eV on average (17%; DD-r²SCAN's missed by 12% and HISS's by 11%) and by up to 1.3 in ZnO, though changes over 0.2 eV within a host all had the right sign. Ten widths in GaN were within 11% on average, but their order was unreliable.", "cross_sections": "Missed badly. 30 of 44 got a value. The 16 that release under three times their relaxation energy were off by a median factor of 10, and by up to 10⁵. The other 14 were off by a median factor of about 6,000, and by up to 10¹⁰ or more, nearly all too low, as were all 7 at attractive centres.", "barriers": "Missed. The cross-sections' own had a value for only 11, which missed by 0.02 eV on average, or as much as their size. Of the 16 classical barriers on the curves, 8 were under 0.1 eV, and the rest were 0.12 to 2.3 eV. So a high barrier or a small cross-section here doesn't show that the real capture is slow."}, "known_error": "A random sample, of 69 levels of 25 defects, was repeated in HSE06 in a cell about twice as large, at one k-point. In gaps over 2 eV the levels moved by 0.3% of the gap on average, the relaxation energies by 1.5% of their mean and the barriers by 5% of theirs. In narrower gaps those were 1.3%, 7% and 27%, the last mostly in a few cases. Cross-sections typically moved under twofold, but at worst by over 10⁵ (in Ge). By the later, fuller set of those repeats, about one in nine distances between the minima, and one in seven Huang–Rhys factors, moved by 10% or more. Searching 26 crossings in all coordinates changed their barriers by about 20% of their mean, and lowered 5 by over 0.1 eV. In a small cell, VASP's HSE06 repeated 172 sums of the two relaxation energies to 0.3% of their mean in the wider gaps, and to 0.5% in the narrower. In one more it ended in another electronic state, and was 55% higher. A barrier that rests on an extended curve is rough. Searching 61 defects again, with three times the random moves, found a lower state at 7 of their 183 stable charges (4%).", "definitions": "Q is the mass-weighted distance along the straight line from the higher charge's minimum (x = 0) to the lower's (x = 1). A charge's relaxation energy is its energy at the other's structure above its own minimum. Its phonon energy is from the cell's curvature along Q about that minimum, and its Huang–Rhys factor counts the phonons in its relaxation. A barrier on the curves is the least classical energy at which the two states meet, with the carrier at its band's edge. Tunnelling or a crossing off the line can make a real activation energy far lower, and a repulsive centre's field adds to it. Marcus's is (released − λ)²/4λ, for the mean relaxation energy λ, where the two are within twofold. A capture is inverted if it releases more than the final charge's relaxation energy. Light's energies are vertical ones, between the level and that band's edge. They're given where they lie in the gap and both charges keep the carrier on the defect, and don't show that it glows. A width is at half height, for a Gaussian. It takes one vibration along the line for all those in the cell, and so is narrower than they would give wherever soft and stiff ones both take part. A cross-section is for direct capture by many phonons alone, into one final structure, and is the coefficient over √(3kT/m), with the density-of-states mass. It leaves out capture through excited or hydrogen-like states, other vibrations, Auger capture and light, so a real one can be far larger. The carrier is taken to be in its band, though many oxides trap holes by themselves. A host's atom between the sites, with an empty site beside it, has sometimes just swung aside by about 1 Å, with its bonds whole. A small v is a vacancy.", "notes_with_values_in_HSE06_unless_they_name_another_method": ["Some of these results are doubtful; see the notes after them."], "band_gap_eV": {"HSE06": 3.21, "DD-r²SCAN": 3.69, "HISS": 4.06, "r²SCAN": 2.36}, "level_above_valence_band_eV": {"HSE06": 0.15, "DD-r²SCAN": 0.54, "HISS": 0.73, "r²SCAN": -0.32}, "distance_between_the_minima_u½Å": {"HSE06": 4.05, "DD-r²SCAN": 4.07, "HISS": 4.18, "r²SCAN": 3.81}, "longest_move_of_an_atom_Å": {"HSE06": 0.57, "DD-r²SCAN": 0.57, "HISS": 0.58, "r²SCAN": 0.54}, "part_of_each_relaxation_energy_from_ions_beyond_the_cell_eV": 0.14, "states": [{"charge": 1, "net_spin_μB": 1, "structure_in_HSE06": "One B lies 0.53 Å from a 4-fold site of Ga, with 3 N at 1.51 to 1.54 Å. One In lies on a 4-fold site of Ga, with 4 N at 2.09 to 2.16 Å. Those two atoms are 3.19 Å apart.", "relaxation_is_a_rough_one_from_an_extended_curve_in": "HSE06, DD-r²SCAN, HISS and r²SCAN", "relaxation_energy_eV": {"HSE06": 1.41, "DD-r²SCAN": 1.66, "HISS": 1.98, "r²SCAN": 0.96}, "phonon_energy_meV": {"HSE06": 36, "DD-r²SCAN": 37, "HISS": 39, "r²SCAN": 33}, "Huang_Rhys_factor": {"HSE06": 37.0, "DD-r²SCAN": 42.0, "HISS": 49.0, "r²SCAN": 26.0}}, {"charge": 0, "net_spin_μB": 0, "structure_in_HSE06": "One B lies on a 4-fold site of Ga, with 4 N at 1.62 to 1.69 Å. One In lies on a 4-fold site of Ga, with 4 N at 2.10 to 2.14 Å. Those two atoms are 3.14 Å apart.", "relaxation_energy_eV": {"HSE06": 1.28, "DD-r²SCAN": 1.22, "HISS": 1.24, "r²SCAN": 1.14}, "phonon_energy_meV": {"HSE06": 53, "DD-r²SCAN": 51, "HISS": 52, "r²SCAN": 52}, "Huang_Rhys_factor": {"HSE06": 23.0, "DD-r²SCAN": 23.0, "HISS": 23.0, "r²SCAN": 21.0}}], "electron_capture": {"reaction": "B_Ga–In_Ga(+1) + e⁻ → B_Ga–In_Ga(0)", "centre": "attractive", "energy_released_eV": {"HSE06": 3.06, "DD-r²SCAN": 3.15, "HISS": 3.33, "r²SCAN": 2.68}, "barrier_on_the_curves_eV": {"HSE06": "over 2.5", "DD-r²SCAN": "over 2.5", "HISS": "not found, as the level stops moving"}, "Marcus's_barrier_eV": {"HSE06": 0.55, "DD-r²SCAN": 0.51, "HISS": 0.46, "r²SCAN": 0.63}, "emitted_light_eV": {"HSE06": 1.78, "DD-r²SCAN": 1.93, "HISS": 2.09, "r²SCAN": 1.54}, "its_width_at_0_K_eV": {"HSE06": 0.37, "DD-r²SCAN": 0.37, "HISS": 0.37, "r²SCAN": 0.37}, "doubts_on_the_cross_section": "An attractive centre often captures much faster through its hydrogen-like states.", "direct_multiphonon_cross_section_at_300_K_cm²": {"HSE06": "under 1e-24", "DD-r²SCAN": "under 1e-24", "r²SCAN": "under 1e-24"}, "in_HSE06": {"coupling_eV_per_u½Å": 0.0093, "coupling_taken_at": "B_Ga–In_Ga(+1)", "Sommerfeld_factor_at_300_K": 7.4}}, "hole_capture": {"reaction": "B_Ga–In_Ga(0) + h⁺ → B_Ga–In_Ga(+1)", "centre": "neutral", "energy_released_eV": {"HSE06": 0.15, "DD-r²SCAN": 0.54, "HISS": 0.73, "r²SCAN": -0.32}, "barrier_rests_on_an_extended_curve_in": "HSE06, DD-r²SCAN, HISS and r²SCAN", "Marcus's_barrier_eV": {"HSE06": 0.26, "DD-r²SCAN": 0.14, "HISS": 0.12, "r²SCAN": 0.44}, "absorbed_light_that_frees_the_carrier_eV": {"HSE06": 1.43, "DD-r²SCAN": 1.76, "HISS": 1.97, "r²SCAN": 0.83}, "doubts_on_the_cross_section": "The coupling along the line is very weak, as it is where symmetry forbids it, so other vibrations, or a band just past the edge, may carry the capture.", "direct_multiphonon_cross_section_at_300_K_cm²": {"HSE06": "under 1e-24", "DD-r²SCAN": 1.5e-22, "HISS": 1.1e-22, "r²SCAN": "under 1e-24"}, "in_HSE06": {"coupling_eV_per_u½Å": 0.0005, "coupling_taken_at": "B_Ga–In_Ga(+1)", "Sommerfeld_factor_at_300_K": 1.0}}, "agreement_between_methods": {"the_level_lies": {"in the gap's lower half": "HSE06, DD-r²SCAN and HISS", "outside the gap": "r²SCAN"}, "the_lower_barrier_on_the_curves_is": {"the hole's": "HSE06, DD-r²SCAN and r²SCAN"}, "the_electron's_capture_is": {"inverted": "HSE06, DD-r²SCAN, HISS and r²SCAN"}, "the_hole's_capture_is": {"not inverted": "HSE06, DD-r²SCAN, HISS and r²SCAN"}, "range_of_λ_among_the_hybrids_as_percent_of_its_mean": 18}, "atoms_in_HSE06": {"orbital_that_takes_the_carrier": "By Löwdin's projections at x = 0.4 and one k-point, which can make like atoms differ, it has 54% on N7 (mostly p), and 8% on the half of the atoms that is furthest from the defect.", "bonds_and_near_distances_that_change_most_Å_from_+1_to_0": ["N7–B1 2.781 → 1.693", "N3–B1 1.539 → 1.683", "N2–B1 1.517 → 1.644", "N1–B1 1.507 → 1.621", "N7–Ga1 1.932 → 1.995", "N7–Ga2 1.931 → 1.989"], "columns": "atom | place at x = 0, in Å from the defect's middle | move to x = 1, in Å | moments at x = 0 and 1, in μB | Bader charges likewise", "nearest_atoms": ["B1 | 1.57 -0.01 -0.26 | -0.02 -0.01 0.52 | 0.01 0.00 | 2.24 2.17", "In1 | -1.57 0.01 0.26 | -0.01 0.00 0.01 | 0.00 0.00 | 1.60 1.58", "N1 | 0.31 -0.82 -0.39 | -0.03 -0.02 0.07 | 0.01 0.00 | -1.87 -1.77", "N2 | 2.89 -0.75 -0.34 | 0.02 -0.02 0.07 | 0.01 0.00 | -1.88 -1.79", "N3 | 1.53 1.53 -0.34 | -0.01 0.05 0.06 | 0.01 0.00 | -1.87 -1.77", "N4 | -1.67 1.98 -0.42 | 0.00 0.01 0.01 | 0.00 0.00 | -1.67 -1.67", "N5 | -1.67 0.01 2.36 | 0.00 0.01 0.01 | 0.00 0.00 | -1.66 -1.67", "N6 | -3.33 -0.96 -0.41 | -0.01 0.00 0.00 | 0.00 0.00 | -1.66 -1.67", "N7 | 1.51 0.01 2.52 | 0.01 -0.01 -0.57 | 0.72 0.00 | -1.24 -1.76", "Ga1 | -0.11 -0.94 2.95 | 0.09 0.05 -0.12 | 0.02 0.00 | 1.70 1.67", "Ga2 | 1.51 1.90 2.90 | 0.00 -0.10 -0.12 | 0.02 0.00 | 1.70 1.68"]}, "curves_in_HSE06": {"columns": "x | Q in u½Å | the cell's energy in eV above its own minimum, of B_Ga–In_Ga(+1) | of B_Ga–In_Ga(0). Brackets mark a point that the curve leaves out, as one charge's electrons are changing their state there or before it, and a dash one that wasn't obtained.", "points": ["-0.97 | -3.94 | 2.594 | 4.561", "-0.71 | -2.89 | 1.398 | 3.294", "-0.47 | -1.91 | 0.604 | 2.344", "-0.25 | -1.00 | 0.164 | 1.673", "0.00 | 0.00 | 0.000 | 1.136", "0.20 | 0.81 | 0.096 | 0.823", "0.40 | 1.62 | 0.333 | 0.572", "0.60 | 2.43 | (0.531) | 0.342", "0.80 | 3.24 | (0.449) | 0.123", "1.00 | 4.05 | (0.333) | 0.000", "1.24 | 5.02 | (0.783) | 0.462", "1.26 | 5.12 | (0.926) | 0.607", "1.36 | 5.51 | (1.768) | 1.458", "1.44 | 5.84 | (2.997) | 2.696"]}, "host_crystal": {"primitive_cell_Å": ["3.1839 0.0000 0.0000", "-1.5920 2.7574 0.0000", "0.0000 0.0000 5.1846"], "supercell_matrix": [[3, -1, 1], [-2, -3, 2], [1, -2, -2]], "nearest_image_Å": 12.6, "means_over_directions_in_r²SCAN": {"optical_permittivity": 5.43, "static_permittivity": 9.95, "mean_longitudinal_optical_phonon_meV": 91}, "masses_of_one_band_and_valley_in_HSE06": {"electron": {"density_of_states": 0.2, "harmonic_mean": 0.2}, "hole": {"density_of_states": 1.4, "harmonic_mean": 0.51}}}, "notes_on_the_results": {"notes_with_values_in_HSE06_unless_they_name_another_method": ["In HSE06 and DD-r²SCAN the bound on the electron's barrier holds only on this straight line. Two parabolas with the mean relaxation energy would cross at under half that height, so a bent path may be far lower.", "In HISS the level stops moving along the line before it reaches the conduction band. An excited state, which an extended curve may follow, or other motions could still take it there, so this doesn't show that electrons are captured slowly.", "In r²SCAN the level lies outside the gap, so one of the two charges would give up its carrier to a band."]}, "run_times": ["HSE06 relaxation and search for lower electronic states in our DFT code, 3 runs (156 atoms): 21 to 26 s each on one H100.", "HSE06 in our DFT code: both charges' relaxations, the points of both curves, and the searches for lower electronic states (156 atoms): 181 s on one H100.", "HSE06 relaxation of the perfect supercell, and band edges in the primitive cell, in our DFT code (156 atoms): 19 s on one H200.", "HSE06 electron–phonon couplings with the band edges in our DFT code (156 atoms): 90 s on one H100.", "DD-r²SCAN in our DFT code: both charges' relaxations, the points of both curves, and the searches for lower electronic states (156 atoms): 273 s on one H100.", "DD-r²SCAN relaxation of the perfect supercell, and band edges in the primitive cell, in our DFT code (156 atoms): 17 s on one H200.", "HISS in our DFT code: both charges' relaxations, the points of both curves, and the searches for lower electronic states (156 atoms): 223 s on one H100.", "HISS relaxation of the perfect supercell, and band edges in the primitive cell, in our DFT code (156 atoms): 28 s on one H200.", "r²SCAN in our DFT code: both charges' relaxations, the points of both curves, and the searches for lower electronic states (156 atoms): 756 s on 32 vCPUs (Intel Xeon 6975P-C).", "r²SCAN relaxation of the perfect supercell, and band edges in the primitive cell, in our DFT code (156 atoms): 12 s on one H200."]}